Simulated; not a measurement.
{"material": "AlN with Ca on 8.33% of the cation sites and Ti on 8.33% of the cation sites, as a (0001) film at +3% biaxial strain", "series": ["AlN with 4 X on cation sites and 4 Ti on cation sites, in a cell of 48 formula units, as a film at +3% strain: the element X changes", "AlN with 4 Ca on cation sites and 4 Ti on cation sites, in a cell of 48 formula units, as a film: the strain changes", "AlN with 4 Ca on cation sites and 4 X on cation sites, in a cell of 48 formula units, as a film at +3% strain: the element X changes", "AlN with n Ca on cation sites and n Ti on cation sites, in a cell of 48 formula units, as a film at +3% strain: the number n changes"], "method": "Plane-wave PAW DFT in our DFT code, with static nuclei, in a neutral periodic cell of 48 formula units, Al40Ca4Ti4N48. Structures were searched with the learned potential PET-MAD, which also proposed the steps, and relaxed on r²SCAN+rVV10's forces at the k-point (¼, ¼, ¼). Values in r²SCAN, PBEsol and LDA are each relaxed again in that functional, on its own lattice, and HSE06's are single points on the r²SCAN+rVV10 structures. Energies, gaps and charges are taken on four k-points that include Γ, after a search for lower electronic states, which also tries spin in the main method, and in the others if the gap is narrow. A gap is between the last filled and the first empty level there, a defect's included. The smooth cutoff is centred at 570 eV, or 510 eV in HSE06. The film is a bulk cell with no surfaces, whose plane is held at this strain from the same composition's stress-free wurtzite phase (positive is tensile). Its height is free. The cations are in one fixed quasi-random arrangement. Coordinations are Hoppe's effective ones, with their weighted bond lengths. The layered structure is the wurtzite's own cell, relaxed with each column's mean buckling held at zero, so it needn't be a minimum. Two cells' levels are lined up by the mean electrostatic potential at their N atoms. There is no vibrational, surface or interface energy.", "known_errors": ["The checks against measurements give mean differences, for r²SCAN+rVV10 unless another method is named. Our marks were set beforehand. A value's is in brackets, and changes between compositions or stresses have to be within 50% of their size, with 80% going the right way.", "The lattice constant a, against AlScN and GaScN films: 0.8% off on 13 values (mark 1%); the changes are 31% off; 9 of 9 go the right way. This met our marks.", "The ratio c/a, against AlScN, AlBN, GaScN and ZnMgO films: 0.9% off on 20 values (mark 1.5%); the changes are 33% off; 12 of 12 go the right way. This met our marks.", "The HSE06 gap, against AlScN, AlBN, AlYN and ZnMgO films: 12% off on 13 values (mark 10%); the changes are 39% off; 7 of 8 go the right way. This missed our marks.", "The dopant's share past which rock salt is lower than wurtzite, against where it first appears in films: 33% off on 4 values (mark 25%). This missed our marks. It's 49% against 35 to 40% in AlScN, 37% against 58% in ZnMgO, and 19% against 30% in AlCrN.", "Other dopants weren't checked, nor the effects of vacancies or strain.", "VASP's r²SCAN+rVV10 differs by 1% on 7 energies (of 339 meV per formula unit on average).", "In undoped crystals, on 33 energies (of 350 meV per formula unit on average), the differences from the RPA are 3% for r²SCAN+rVV10, 5% for r²SCAN, 9% for PBEsol, 6% for LDA and 4% for HSE06.", "A doped cell's stress-free phases are searched twice, the second time harder. So a lower form may remain.", "Another quasi-random arrangement of the dopants changed 36 energies between phases by 5% on average, and 27 meV per formula unit at most."], "energy_over_the_wurtzite_phase_meV_per_formula_unit": {"layered hexagonal (held flat)": {"r²SCAN+rVV10": 173.2, "r²SCAN": 182.4, "PBEsol": 136.3, "LDA": 130.6, "HSE06": 173.3, "methods_agree_on_the_sign": "yes"}}, "lowest_of_these": {"r²SCAN+rVV10": "wurtzite", "r²SCAN": "wurtzite", "PBEsol": "wurtzite", "LDA": "wurtzite", "HSE06": "wurtzite"}, "changes": {"from": "AlN with Ca on 8.33% of the cation sites and Ti on 8.33% of the cation sites, as a (0001) film at 0% biaxial strain", "the layered hexagonal (held flat) phase's energy over the wurtzite phase's, in meV per formula unit": {"r²SCAN+rVV10": -193.5, "r²SCAN": -190.7, "PBEsol": -185.7, "LDA": -193.0, "HSE06": -190.7, "methods_agree_on_the_sign": "yes"}, "the wurtzite phase's gap, in eV": {"r²SCAN+rVV10": -0.03, "r²SCAN": -0.03, "PBEsol": -0.02, "LDA": -0.03, "HSE06": -0.02, "methods_agree_on_the_sign": "too close to tell"}, "the wurtzite phase's last filled and first empty levels, in eV": {"HSE06": [0.05, 0.04]}}, "phases": {"wurtzite": {"search": "PET-MAD relaxed 17 starts, of which 17 kept this phase, and r²SCAN+rVV10 refined 1.", "r²SCAN+rVV10": {"a_A": 3.275, "c_A": 4.89, "c_over_a": 1.493, "mean_u": 0.3968, "least_and_most_buckling_of_a_column_A": [0.24, 0.59], "volume_per_cation_site_A3": 22.71, "by_element": {"Al": {"coordination": 3.9, "bond_A": 1.92, "bader_charge_e": 2.49}, "Ca": {"coordination": 4.2, "bond_A": 2.28, "bader_charge_e": 1.44}, "Ti": {"coordination": 4.0, "bond_A": 1.96, "bader_charge_e": 2.06}, "N": {"coordination": 3.7, "bond_A": 1.93, "bader_charge_e": -2.37}}, "mean_stress_in_the_plane_GPa": 10.2}, "r²SCAN": {"a_A": 3.279, "c_A": 4.902}, "PBEsol": {"a_A": 3.283, "c_A": 4.877}, "LDA": {"a_A": 3.257, "c_A": 4.83}, "gap_eV": {"r²SCAN+rVV10": 1.96, "r²SCAN": 1.96, "PBEsol": 1.71, "LDA": 1.68, "HSE06": 2.94}}, "layered hexagonal (held flat)": {"r²SCAN+rVV10": {"a_A": 3.275, "c_A": 4.332, "c_over_a": 1.322, "mean_u": 0.5, "least_and_most_buckling_of_a_column_A": [0.0, 0.0], "volume_per_cation_site_A3": 20.12, "by_element": {"Al": {"coordination": 4.1, "bond_A": 1.909, "bader_charge_e": 2.52}, "Ca": {"coordination": 4.8, "bond_A": 2.183, "bader_charge_e": 1.36}, "Ti": {"coordination": 4.6, "bond_A": 1.965, "bader_charge_e": 2.06}, "N": {"coordination": 4.0, "bond_A": 1.924, "bader_charge_e": -2.38}}, "mean_stress_in_the_plane_GPa": -11.9}, "r²SCAN": {"a_A": 3.279, "c_A": 4.341}, "PBEsol": {"a_A": 3.283, "c_A": 4.327}, "LDA": {"a_A": 3.257, "c_A": 4.282}, "gap_eV": {"r²SCAN+rVV10": 1.33, "r²SCAN": 1.33, "PBEsol": 1.04, "LDA": 1.01, "HSE06": 2.19}, "last_filled_and_first_empty_levels'_shifts_from_the_wurtzite_phase_eV": {"HSE06": [0.73, -0.02]}}}, "r²SCAN+rVV10_structure_of_the_wurtzite_phase": {"cell_A": [[9.826, 0.0, 0.0], [0.0, 11.346, 0.0], [0.0, 0.0, 9.78]], "fractional_positions": {"Al": "0.0010 0.9983 0.0008; 0.1649 0.2475 0.9970; 0.0013 0.1643 0.2503; 0.1586 0.4081 0.2513; 0.9968 0.9990 0.5027; 0.1629 0.2517 0.5027; 0.9973 0.1667 0.7503; 0.1595 0.4097 0.7494; 0.0043 0.5012 0.9964; 0.1618 0.7518 0.0048; 0.9994 0.6666 0.2553; 0.1590 0.9205 0.2499; 0.9971 0.5010 0.5058; 0.1517 0.7556 0.5027; 0.9974 0.6689 0.7514; 0.1598 0.9191 0.7573; 0.3303 0.9955 0.9981; 0.5011 0.2552 0.0055; 0.3310 0.1724 0.2456; 0.5027 0.4092 0.2499; 0.4994 0.2461 0.4976; 0.3334 0.1577 0.7560; 0.3296 0.4955 0.0169; 0.4980 0.7476 0.0039; 0.5077 0.9242 0.2551; 0.5122 0.7544 0.5007; 0.4982 0.9139 0.7532; 0.8325 0.2549 0.9947; 0.6668 0.1627 0.2560; 0.6721 0.9975 0.5063; 0.8348 0.2467 0.5013; 0.6658 0.1685 0.7457; 0.8380 0.4200 0.7529; 0.6659 0.5009 0.9997; 0.8421 0.7496 0.9986; 0.8342 0.9232 0.2569; 0.6752 0.5019 0.5021; 0.8378 0.7529 0.5039; 0.6777 0.6720 0.7517; 0.8424 0.9144 0.7504", "Ca": "0.3310 0.0047 0.4905; 0.5028 0.4096 0.7417; 0.3315 0.6683 0.7484; 0.6688 0.0035 0.9811", "Ti": "0.3288 0.6693 0.2375; 0.3262 0.4939 0.4816; 0.8370 0.4142 0.2436; 0.6721 0.6697 0.2447", "N": "0.9965 0.0034 0.1951; 0.1606 0.2495 0.1905; 0.9991 0.1659 0.4452; 0.1477 0.4138 0.4416; 0.9995 0.0056 0.6968; 0.1636 0.2459 0.6995; 0.9965 0.1672 0.9461; 0.1684 0.4159 0.9478; 0.0031 0.5019 0.1942; 0.1588 0.7514 0.2010; 0.9952 0.6616 0.4469; 0.1383 0.9069 0.4362; 0.0012 0.4995 0.7001; 0.1405 0.7634 0.6930; 0.0035 0.6629 0.9489; 0.1635 0.9152 0.9562; 0.3327 0.0010 0.2041; 0.5045 0.2469 0.2000; 0.3283 0.2005 0.4323; 0.5131 0.4173 0.4497; 0.3275 0.9941 0.7225; 0.4954 0.2188 0.6840; 0.3343 0.1683 0.9537; 0.4956 0.4234 0.9790; 0.3281 0.4923 0.2192; 0.5036 0.7534 0.2026; 0.3321 0.6731 0.4441; 0.5253 0.9077 0.4431; 0.3053 0.4847 0.6638; 0.5281 0.7573 0.6893; 0.3293 0.6610 0.9931; 0.4765 0.8990 0.9455; 0.6716 0.0023 0.2125; 0.8340 0.2488 0.1958; 0.6708 0.1664 0.4495; 0.8359 0.4150 0.4398; 0.6732 0.9996 0.7080; 0.8353 0.2553 0.6945; 0.6653 0.2007 0.9347; 0.8368 0.4221 0.9528; 0.6677 0.4993 0.2000; 0.8392 0.7528 0.1982; 0.6745 0.6649 0.4384; 0.8352 0.9158 0.4519; 0.6948 0.5143 0.6910; 0.8375 0.7508 0.6964; 0.6692 0.6671 0.9554; 0.8612 0.9020 0.9398"}}, "run_times": ["one phase's search with PET-MAD, and its r²SCAN+rVV10 relaxations in our DFT code, 2 runs (96 atoms): 167 to 256 s each on 8 vCPUs (AMD EPYC).", "one phase's r²SCAN+rVV10 relaxations in our DFT code as a clamped film, with starts and steps from PET-MAD (96 atoms): 232 s on 8 vCPUs (Intel Xeon).", "one route's r²SCAN+rVV10 relaxations and elastic bands in our DFT code, with starts and steps from PET-MAD (96 atoms): 551 s on 8 vCPUs (AMD EPYC 9755).", "r²SCAN+rVV10 single points in our DFT code, with a search for lower electronic states and Bader charges (96 atoms): 420 s on 8 vCPUs (AMD EPYC 9755).", "the phases, bands and saddle relaxed again in r²SCAN, in our DFT code, with steps from PET-MAD (96 atoms): 742 s on 8 vCPUs (AMD EPYC 9755).", "r²SCAN single points in our DFT code, with a search for lower electronic states (96 atoms): 275 s on 8 vCPUs (AMD EPYC 9755).", "the phases, bands and saddle relaxed again in PBEsol, in our DFT code, with steps from PET-MAD (96 atoms): 334 s on 8 vCPUs (AMD EPYC 9755).", "PBEsol single points in our DFT code, with a search for lower electronic states (96 atoms): 52 s on 8 vCPUs (AMD EPYC 9755).", "the phases, bands and saddle relaxed again in LDA, in our DFT code, with steps from PET-MAD (96 atoms): 272 s on 8 vCPUs (AMD EPYC 9755).", "LDA single points in our DFT code, with a search for lower electronic states (96 atoms): 47 s on 8 vCPUs (AMD EPYC 9755).", "HSE06 single points in our DFT code, with a search for lower electronic states (96 atoms): 38 s on one H100."]}